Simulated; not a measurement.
{"formula": "PbBi2Te4", "space_group": "R-3m", "property": "refractive index and optical absorption", "method": {"name": "r²SCAN with spin–orbit coupling, by independent particles, without excitons, local fields or phonons", "program": "dft"}, "notes": ["Optical spectrum by independent particles, in the DFT code with r²SCAN and spin–orbit coupling, on the structure that r²SCAN+rVV10 relaxed, without excitons, local fields or phonons. Each transition is smeared by 0.1 eV, which limits how well an onset is placed.", "The remaining notes are on the crystal's structure and ground state.", "The ground state's two gaps alone don't show whether spin–orbit coupling has inverted the bands.", "Without spin–orbit coupling, the gap in r²SCAN+rVV10 of a compound of Pb, Bi or Po can be far wider than the real one, as it is in PbTe and Bi₂Te₃.", "With spin–orbit coupling a gap in r²SCAN+rVV10 is usually too narrow, unless the bands are inverted, so it needn't be nearer the real one than the gap without."], "caution": "Some of these results are doubtful; see the notes after them.", "values": {"refractive_index_at_589_nm": null, "onset_of_direct_absorption_at_1_per_μm_eV": null}, "structure": {"cell": {"a": 4.445, "c": 42.489}, "sites": [["Pb", "3a", 0, 0, 0], ["Bi", "6c", 0, 0, 0.4267], ["Te", "6c", 0, 0, 0.1329], ["Te", "6c", 0, 0, 0.2876]], "relaxed_in": "r²SCAN+rVV10", "starting_structure": "a calculated one from the Materials Project"}, "ground_state": {"method": "r²SCAN+rVV10", "program": "dft", "energy_above_hull_meV_per_atom": 0, "magnetic_order": "none"}, "notes_on_the_results": {"notes": ["Since the spectrum couldn't be moved to HSE06's gap, none of the figures in these notes is given as a value.", "The coupling has inverted r²SCAN's bands, as their symmetry shows, so the gap has closed and opened again. A shift would move such a gap the wrong way. So the spectrum isn't moved to HSE06's gap. r²SCAN's least direct gap is 0.13 eV with the coupling and 0.81 without, and its band gap 0.09 and 0.81.", "Averaged over polarisations, absorption reaches 1 per μm (10⁴ cm⁻¹) at 0.16 eV, which is 0.07 eV above the band gap of 0.09 eV, and 10 per μm at 0.69 eV. At 589 nm (2.10 eV) it is 96 per μm.", "Some polarisation reaches 1 per μm at 0.14 eV, and at 0.38 eV all of them do, a spread of 0.24 eV. By axis, it is first reached at 0.14 eV across c and 0.38 eV along c.", "Up to 7 eV, the mean ε₂ has a peak of 49 at 1.6 eV.", "With the ions held, the mean permittivity is 49.33 in the static limit, for a long-wave index of 7.02 and a birefringence of 1.484. At 589 nm the mean refractive index is 3.77 (3.69 across c and 3.92 along c), with a birefringence of 0.231. That photon's energy lies above the direct gap, so the index there is the real part of a complex one, and can change fast with the wavelength. The mean index doesn't rise from 656 nm to 486, where it is 4.56 and 2.74, so it has no Abbe number.", "Sunlight (AM1.5G) offers 69.0 mA/cm² above the band gap of 0.09 eV, of which a film 500 nm thick on a mirror, with no reflection at its front, absorbs 68.9. With only the radiative loss of a perfect absorber with that gap, the film's efficiency would be 0.1%.", "Without the coupling, by the same functional and shift, absorption would reach 1 per μm at 1.06 eV, which is 0.25 eV above its band gap of 0.81 eV; at 589 nm the absorption would be 123 per μm and the index 6.87; the film's efficiency would be 22.6%.", "Local fields would lower the index and the absorption most for light polarised perpendicular to its layers. With the coupling the unshifted direct gap is under 0.15 eV. In this sum one k-point at so narrow a gap stands for its whole cell of the mesh, or is missed, so the absorption near the edge and the permittivity can be out several times over.", "The remaining notes are on the crystal's structure and ground state.", "Learned potentials relaxed some other structures of this formula and put them higher, and DFT didn't calculate them, so one may still be lower."], "on_the_method": {"known_error": "Our tests don't cover a spectrum that fails its checks."}}, "run_times": {"this_property": ["r²SCAN single point, 2 runs (7 atoms): 3 s (49 k-points) and 7 s (169 k-points) on 4 vCPUs.", "r²SCAN single point with band energies, 4 runs (7 atoms, 49 k-points): from 5 s to 10 s (both of those: bands at 12 k-points) on 4 vCPUs, summing to 29 s.", "HSE06 single point with band energies (7 atoms, 100 k-points, bands at 5 k-points): 27 s on 16 vCPUs (AMD EPYC).", "r²SCAN+SOC single point with band energies (7 atoms, 49 k-points, with a search for the band edges over many further k-points): 18 s on 16 vCPUs (AMD EPYC).", "r²SCAN+SOC ground state and band symmetries (7 atoms, 6×6×6 k-mesh): 37 s on 16 vCPUs (AMD EPYC).", "r²SCAN+SOC single point with independent-particle optics (7 atoms, 169 k-points, 4,563-point k-mesh for the optics, 84 empty bands): 28 min on 16 vCPUs (AMD EPYC).", "r²SCAN single point with independent-particle optics (7 atoms, 169 k-points, 4,563-point k-mesh for the optics, 42 empty bands): 1.9 min on 16 vCPUs (AMD EPYC).", "r²SCAN single point with independent-particle optics (7 atoms, 100 k-points, 42 empty bands): 2.7 min on 4 vCPUs (AMD EPYC).", "Together these used 8.6 vCPU-hours."]}}